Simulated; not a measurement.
{"formula": "K4HgAs2", "space_group": "R-3m", "property": "lattice thermal conductivity", "of": {"temperature_K": 600}, "method": {"name": "the phonons' Boltzmann equation with three-phonon, four-phonon and isotope scattering, and wave-like tunnelling between branches, on forces from r²SCAN+rVV10", "program": "The DFT code, phono3py 4.13 and FourPhonon 1.3, with our own scripts for the force constants", "known_error": "In our tests near 300 K, some in PBEsol, crystals that were too anharmonic for this method or had imaginary modes came out at 0.3 to 4 times the measured value."}, "notes": ["An element's sites are numbered in the order in which the structure lists them.", "Wavevectors q are in the reciprocal axes of the conventional cell.", "The values leave out spin–orbit coupling.", "The remaining notes are on the crystal's structure and ground state.", "Without spin–orbit coupling, a narrow gap in r²SCAN+rVV10 of a compound of Sb, Te, Hg or Tl can be too wide as well as too narrow."], "caution": "Some of these results are doubtful; see the notes after them.", "values": {"conductivity_W_per_m_K": null}, "structure": {"cell": {"a": 5.7, "c": 27.749}, "sites": [["K", "6c", 0, 0, 0.2073], ["K", "6c", 0, 0, 0.3878], ["Hg", "3a", 0, 0, 0], ["As", "6c", 0, 0, 0.0894]], "relaxed_in": "r²SCAN+rVV10", "starting_structure": "a measured one from the Crystallography Open Database"}, "ground_state": {"method": "r²SCAN+rVV10", "program": "dft", "energy_above_hull_meV_per_atom": 0, "magnetic_order": "none"}, "notes_on_the_results": {"notes": ["The conductivity isn't settled, since in displacements as large as thermal motion's at 600 K the cubic forces are 39.7% of the harmonic ones, and we trust force constants of the lattice at rest only up to 30%. The fitted force constants give no imaginary phonon.", "Its phonons' widths are on average 8.4% of their frequencies, where we trust this perturbation theory only up to 8%. The solution itself came to 0.60 W/(m K), as a mean over directions. That and the figures below may be far off, and count as no values. In our tests, crystals that were too anharmonic mostly came out at 0.4 to 0.9 times their measured conductivities, but CuI at 4 times. The force constants were fitted to the forces in 114 randomly displaced supercells, with Born charges found by perturbation theory with r²SCAN.", "By direction, the solution came to 0.59 W/(m K) in the plane of a and b, and 0.61 along c.", "The heat capacity is 1.11 MJ/(m³ K). In displacements as large as classical thermal motion's, the cubic forces are 40% of the harmonic ones. The strongest bonds set that figure, which says little of a loosely held atom. Over all the modes, most of which carry little heat, the phonons' widths are on average 8.4% of their frequencies. Four-phonon collisions make 18% of the scattering of those that carry the heat.", "Half of the heat is carried by phonons below 26 cm⁻¹, and nine tenths below 78, in a spectrum that reaches 251 and whose widest gap runs from 149 to 201. Half is carried by free paths of over 10 nm, in modes that hold 1.1% of the heat capacity. Half is carried by phonons that are faster than 1.6 km/s, and half by those that live longer than 5.9 ps. These medians follow whichever modes still carry the heat, so more scattering can raise them.", "By frequency, in steps of 20 cm⁻¹ from zero, the shares of the heat are 40, 37, 8, 5, 4 and 3%, with 2% above 120. By branch, counted from the lowest at each wavevector, the first 6 carry 27, 28, 22, 5, 4 and 2%, and the other 15 together 13%.", "These are the 8 modes with the largest shares of the heat on this mesh of 1,521 wavevectors, each with its number of equivalent wavevectors, its frequency, speed and lifetime, and their joint share: branch 3 at q = (1/13, 0, 0), ×6, 16 cm⁻¹, 2.9 km/s, 21 ps, 4.6%; branch 2 at q = (1/13, 0, 0), ×6, 9 cm⁻¹, 1.7 km/s, 49 ps, 3.7%; branch 3 at q = (0, 0, 1/3), ×2, 15 cm⁻¹, 3.6 km/s, 35 ps, 3.0%; branch 3 at q = (0, 1/13, 1/3), ×6, 19 cm⁻¹, 2.8 km/s, 16 ps, 2.6%; branch 3 at q = (1/13, 0, 1/3), ×6, 18 cm⁻¹, 2.7 km/s, 13 ps, 2.0%; branch 2 at q = (1/13, 0, 1/3), ×6, 13 cm⁻¹, 2.0 km/s, 25 ps, 2.0%; branch 1 at q = (1/13, 0, 0), ×6, 6 cm⁻¹, 1.2 km/s, 51 ps, 2.0%; branch 2 at q = (0, 1/13, 1/3), ×6, 13 cm⁻¹, 2.1 km/s, 23 ps, 2.0%. The modes nearest Γ also stand for the longer waves that the mesh misses, so their shares, and those of the lowest frequencies, depend on the mesh. The four-phonon rates are sampled at random, so the lifetime and share of a mode that is scattered mostly that way can be far off.", "It would be 18% higher without four-phonon scattering, the same with one isotope of each element, and 1% lower by relaxation times, which treat every collision as resisting the flow. Tunnelling between modes gives 21% of it, or 0.12 W/(m K), which is left out of the shares of the heat above. Our own correction for the longest sound waves, which phono3py's mesh samples poorly, gives 9% of the conductivity. In grains of 100 nm, whose walls scatter every phonon, it is 0.52 W/(m K), or 87% as much. That includes 0.12 W/(m K) of tunnelling, which was calculated again with the walls' scattering added to the modes' widths. Of the heat in those grains, tunnelling aside, half is carried below 29 cm⁻¹ and nine tenths below 85, and the lowest three branches carry 72%. Tunnelling isn't calculated again for the mean values without four-phonon scattering and with one isotope of each element, but is held at 0.12 W/(m K).", "By the fitted force constants, the lowest optical mode at Γ is 38 cm⁻¹, moving the atoms mostly perpendicular to c, with 65% of its kinetic energy on As and 35% on K (18% on K1 and 17% on K2); and the lowest mode of the waves that double the cell, at q = (0, 0, 3/2), is 23 cm⁻¹, moving the atoms mostly perpendicular to c, with 57% of its kinetic energy on As and 43% on K (28% on K1 and 15% on K2). Under 40 cm⁻¹ the fit can be off by tens of cm⁻¹, and can hide a weak instability. A mode can be low because its atoms are heavy, so these shares needn't show which atom is held most loosely.", "At 600 K its phonons are strongly damped. Heat then also shifts their frequencies, which is left out, and can change the value by a third or more.", "A separate calculation of its harmonic spectrum, by frozen waves, found no imaginary mode at its own wavevectors."]}, "run_times": {"this_property": ["Drawing of randomly displaced supercells: 1 s on 4 vCPUs (AMD EPYC).", "r²SCAN+rVV10 single point, 84 runs: from 7 s (21 atoms, 12 k-points) to 17 s (35 atoms, 6 k-points) on 16 vCPUs (AMD EPYC), summing to 15 min.", "r²SCAN+rVV10 single point, 34 runs: from 15 s (21 atoms, 2×2×2 k-mesh) to 39 s (28 atoms, 6 k-points) on 4 vCPUs (AMD EPYC), summing to 13 min.", "r²SCAN DFPT permittivity and Born charges with their ground state (7 atoms, 108 k-points, further k-points of its own for the field's response): 25 s on 16 vCPUs (AMD EPYC).", "phono3py and FourPhonon, phonon Boltzmann transport with three-phonon scattering and randomly sampled four-phonon processes, after a fit of force constants to given forces (7 atoms, 1,521 three-phonon q-points): 3.9 min on 16 vCPUs (AMD EPYC).", "Together these used 6.1 vCPU-hours."]}}